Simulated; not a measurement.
{"subject": "Diffusion of Cu in place of Si, with one Si vacancy, along the coincidence interface of Si-terminated NiSi2(111) with Ti-terminated TiN(111)", "series": ["Vacancies, alone or with a guest, diffusing along the coincidence interface of Si-terminated NiSi2(111) with Ti-terminated TiN(111), in which the moving element changes", "Diffusion of Cu in place of Si, with one Si vacancy, along interfaces of NiSi2 (fluorite), in which the liner or cap changes"], "method": "Plane-wave PAW r²SCAN, at a cutoff of 510 eV, with no spin–orbit coupling, zero-point energy, tunnelling or entropy. The periodic cell has 189 sites and one defect, 10.1 Å from its images. Its size is fixed, as are the atoms at its second interface, 16.0 Å away through the NiSi2 and 9.5 Å on the other side. The perfect crystal's cell has 96 sites, and meshes that are about as dense. The perfect crystal's lowest form was also relaxed in r²SCAN in a cell of 324 sites. That changes its lowest energy by -0.11 eV in r²SCAN, and the segregation energies count from there. PBEsol and RPBE take r²SCAN's change. The perfect crystal's barriers are still the smaller cell's. A learned potential proposed the defect's forms and the hops between them, some of several atoms at once, from 4.5 Å into the NiSi2, where heights are negative, to 1.0 Å beyond the interface. The guest wasn't tried on the sites of the TiN or inside that, where it may lie lower. An optimiser of ours then relaxed on r²SCAN's forces the forms that might be lowest, and the forms and saddles of the lowest routes, aiming at 0.03 eV/Å, on 4 k-points and with a Gaussian smearing of 0.25 eV. Those runs had no spin. It passed by those of the host's hops that the potential, corrected by the case's DFT results, put about 0.3 eV or more under their route's top. Hops in which atoms pass from site to site in a ring round the cell, or that take an antisite about half its width from the rest of the defect, were left out. Each relaxed hop was traced from end to end, in steps that move no atom by more than about 1 Å, so a short one may have no points but its ends and its top. No frequencies were calculated. Each energy is a single point on 27 k-points, with a search for lower electronic states, extrapolated from a smearing of 0.15 eV. There the program solves a few k-points and interpolates to the rest, and the search's trials take a coarser mesh. The other methods are such single points on r²SCAN's deciding structures, on 27 k-points, scaled to their own volume of NiSi2: PBEsol (480 eV, lengths × 1.0007) and RPBE (480 eV, lengths × 1.0174). Lengths, charges and moments are r²SCAN's. A route is a chain of hops that carries Cu on without end, at least partly along the named direction, and its migration barrier is its highest point over that defect's lowest form. A guest and its vacancy or extra atom travel together, within about half the cell's width, so routes on which they part are left out. Of the host's atoms only Si was sent from site to site, so forms and routes with antisites weren't sought, though any that turned up count. They could raise or lower the barrier. Each migration barrier counts from the lowest state in its own cell, so where the interface binds the mover it can have a higher one than the crystal and still carry more.", "known_errors": "In random cases without a gap, a second search, twice as hard and on another potential, changed the easiest direction's value by 0.03 eV on average (2% of the mean value), and by over 0.1 eV in 4 of 32, and the other direction's by 0.02 eV on average (1% of the mean value), and by over 0.1 eV in 3 of 32. In tests, mostly of metals' grain boundaries, a new search in a cell of about twice the area changed the easiest direction's value by 0.15 eV on average (8% of the mean value), and by over 0.1 eV in 7 of 12, and the other direction's by 0.13 eV on average (6% of the mean value), and by over 0.1 eV in 3 of 11. One ordered boundary or interface at 0 K isn't a real one, which is more disordered and has many routes. ", "lab_check": "This sort missed its lab check, of activation energies along wires' interfaces. Differences between liners or caps were off by 0.39 eV, or 128% of their measured size. Real liners and caps are often amorphous, and ours are crystals.", "clean_interface": {"method": "r²SCAN", "surface_cells_of_wire_and_partner": [7, 12], "angle_between_their_shortest_lattice_vectors_deg": 10.9, "wire_strain_percent": 0, "partner_principal_strains_percent": [-2.8, -2.8], "wire_thickness_A": 16.0, "partner_thickness_A": 9.5, "wire_atoms_in_a_full_layer": 21, "wire_atoms_added_at_the_interface": 0, "wires_outer_layers": [{"atoms": 21, "spacing_from_the_partners_first_layer_A": 2.79}], "pairs_across_the_interface": {"Ni-N": {"shortest_A": 3.99}, "Ni-Ti": {"shortest_A": 2.99, "within_3.41_A": {"pairs_per_nm2": 13.7, "mean_A": 3.09}}, "Si-N": {"shortest_A": 3.36}, "Si-Ti": {"shortest_A": 2.43, "within_3.25_A": {"pairs_per_nm2": 27.3, "mean_A": 2.75}}}, "a_layer_of_the_wire": "It has 3 planes, over which its values are means. The outermost plane is 2.09 Å from the partner's first layer.", "work_of_separation_J_m2": 3.46, "work_of_adhesion_against_a_perfect_face_J_m2": 3.46, "work_of_parting_one_layer_within_the_wire_J_m2": 2.17, "found_by": "learned potentials' searches over translations and the number of the wire's formula units, with the lowest forms relaxed in r²SCAN. The orientation and termination were chosen, and the interface was kept sharp."}, "in_the_perfect_crystal": [{"defect": "Cu in place of Si, with one Si vacancy", "searched": {"PET-MAD": {"starts": 109, "forms": 11, "paths": 34}, "r²SCAN": {"forms": 5, "paths": 2, "further_tops_looked_at": 5}}, "forms": [{"form": "A", "Cu": {"neighbours_A": {"Ni": [2.46, 2.46, 2.46, 2.46], "Si": [2.59, 2.6, 2.6, 2.61, 2.61, 2.61]}, "next_atom_beyond_those_A": 3.81, "Voronoi_volume_A3": 13.9, "from_the_nearest_Si_site_A": 0.0, "Bader_charge_e": 0.08}, "emptiest_Si_site_before_it_was_emptied": {"neighbours_A": {"Ni": [2.33, 2.33, 2.33, 2.33], "Si": [2.69, 2.69, 2.69, 2.69, 2.69, 2.69]}, "next_atom_beyond_those_A": 3.81, "Voronoi_volume_A3": 14.0}, "nearest_atom_to_that_site_now_A": 2.43, "Cu_to_that_A": 6.6, "over_the_lowest_form_eV": {"r²SCAN": 0.0}}, {"form": "B", "Cu": {"neighbours_A": {"Ni": [2.46, 2.46, 2.46, 2.47], "Si": [2.6, 2.6, 2.6, 2.62, 2.62, 2.62]}, "next_atom_beyond_those_A": 3.8, "Voronoi_volume_A3": 14.0, "from_the_nearest_Si_site_A": 0.01, "Bader_charge_e": 0.09}, "emptiest_Si_site_before_it_was_emptied": {"neighbours_A": {"Ni": [2.33, 2.33, 2.33, 2.33], "Si": [2.69, 2.69, 2.69, 2.69, 2.69, 2.69]}, "next_atom_beyond_those_A": 3.81, "Voronoi_volume_A3": 14.0}, "nearest_atom_to_that_site_now_A": 2.42, "Cu_to_that_A": 4.65, "over_the_lowest_form_eV": {"r²SCAN": 0.04}}, {"form": "C", "Cu": {"neighbours_A": {"Ni": [2.46, 2.46, 2.46, 2.46], "Si": [2.6, 2.6, 2.6, 2.61, 2.62, 2.62]}, "next_atom_beyond_those_A": 3.81, "Voronoi_volume_A3": 14.0, "from_the_nearest_Si_site_A": 0.01, "Bader_charge_e": 0.09}, "emptiest_Si_site_before_it_was_emptied": {"neighbours_A": {"Ni": [2.33, 2.33, 2.33, 2.33], "Si": [2.69, 2.69, 2.69, 2.69, 2.69, 2.69]}, "next_atom_beyond_those_A": 3.81, "Voronoi_volume_A3": 14.0}, "nearest_atom_to_that_site_now_A": 2.43, "Cu_to_that_A": 6.02, "over_the_lowest_form_eV": {"r²SCAN": 0.08}}, {"form": "D", "Cu": {"neighbours_A": {"Ni": [2.45, 2.45, 2.5, 2.5], "Si": [2.58, 2.58, 2.58, 2.58, 2.61]}, "next_atom_beyond_those_A": 3.78, "Voronoi_volume_A3": 15.3, "from_the_nearest_Si_site_A": 0.05, "Bader_charge_e": 0.08}, "emptiest_Si_site_before_it_was_emptied": {"neighbours_A": {"Ni": [2.33, 2.33, 2.33, 2.33], "Si": [2.69, 2.69, 2.69, 2.69, 2.69, 2.69]}, "next_atom_beyond_those_A": 3.81, "Voronoi_volume_A3": 14.0}, "nearest_atom_to_that_site_now_A": 2.43, "Cu_to_that_A": 2.74, "over_the_lowest_form_eV": {"r²SCAN": 0.66}}], "main_hops": [{"hop": 1, "between_forms": ["one that isn't listed", "D"], "atoms_that_move_A": [["Si", 2.54]], "Si_at_the_top": {"neighbours_A": {"Ni": [2.13, 2.19]}, "next_atom_beyond_those_A": 2.57, "Voronoi_volume_A3": 17.1, "Bader_charge_e": 0.57}, "top_over_the_lowest_form_eV": {"r²SCAN": 1.54}}, {"hop": 2, "between_forms": ["D", "D"], "atoms_that_move_A": [["Cu", 2.79]], "Cu_at_the_top": {"neighbours_A": {"Ni": [2.32, 2.32], "Si": [2.54, 2.54, 2.55, 2.55]}, "next_atom_beyond_those_A": 2.94, "Voronoi_volume_A3": 16.9, "Bader_charge_e": 0.17}, "top_over_its_two_ends_eV": {"r²SCAN": [0.99, 0.99]}, "top_over_the_lowest_form_eV": {"r²SCAN": 1.65}}], "lowest_route_in_any_direction": {"hops_in_a_repeat": 6, "repeat_A": 3.8, "highest_hop": 2, "migration_barrier_eV": {"r²SCAN": 1.65, "PBEsol": 1.57, "RPBE": 1.33}}}], "at_the_interface": [{"defect": "Cu in place of Si, with one Si vacancy", "searched": {"PET-MAD": {"starts": 520, "forms": 283, "paths": 761}, "r²SCAN": {"forms": 21, "paths": 18, "further_tops_looked_at": 29}}, "forms": [{"form": "A", "Cu": {"height_A": -2.53, "neighbours_A": {"Ni": [2.46, 2.49, 2.49, 2.52], "Si": [2.47, 2.5, 2.52, 2.55, 2.56, 2.63]}, "next_atom_beyond_those_A": 3.4, "Voronoi_volume_A3": 13.2, "from_the_nearest_Si_site_A": 0.31, "Bader_charge_e": 0.01}, "emptiest_Si_site_before_it_was_emptied": {"height_A": -2.66, "neighbours_A": {"Ni": [2.26, 2.32, 2.32, 2.42], "Si": [2.48, 2.59, 2.67, 2.74, 2.74, 2.74]}, "next_atom_beyond_those_A": 3.74, "Voronoi_volume_A3": 13.6}, "nearest_atom_to_that_site_now_A": 1.65, "Cu_to_that_A": 3.59, "host_atoms_well_off_their_sites": 1, "over_the_lowest_form_eV": {"r²SCAN": 0.0}}, {"form": "B", "Cu": {"height_A": -2.57, "neighbours_A": {"Si": [2.35, 2.54, 2.55, 2.57, 2.61, 2.75], "Ni": [2.43, 2.43, 2.54, 2.56]}, "next_atom_beyond_those_A": 3.71, "Voronoi_volume_A3": 13.5, "from_the_nearest_Si_site_A": 0.37, "Bader_charge_e": 0.05}, "emptiest_Si_site_before_it_was_emptied": {"height_A": -2.66, "neighbours_A": {"Ni": [2.26, 2.32, 2.32, 2.42], "Si": [2.48, 2.59, 2.67, 2.74, 2.74, 2.74]}, "next_atom_beyond_those_A": 3.74, "Voronoi_volume_A3": 13.6}, "nearest_atom_to_that_site_now_A": 1.64, "Cu_to_that_A": 3.55, "host_atoms_well_off_their_sites": 1, "over_the_lowest_form_eV": {"r²SCAN": 0.4}}, {"form": "C", "Cu": {"height_A": -2.61, "neighbours_A": {"Si": [2.31, 2.5, 2.52, 2.6, 2.65, 2.74], "Ni": [2.42, 2.44, 2.56, 2.62]}, "next_atom_beyond_those_A": 3.75, "Voronoi_volume_A3": 13.5, "from_the_nearest_Si_site_A": 0.11, "Bader_charge_e": 0.02}, "emptiest_Si_site_before_it_was_emptied": {"height_A": -2.56, "neighbours_A": {"Ni": [2.3, 2.32, 2.36, 2.36], "Si": [2.6, 2.64, 2.66, 2.71, 2.74, 2.79]}, "next_atom_beyond_those_A": 3.6, "Voronoi_volume_A3": 13.8}, "nearest_atom_to_that_site_now_A": 2.24, "Cu_to_that_A": 3.72, "over_the_lowest_form_eV": {"r²SCAN": 0.83}}, {"form": "D", "Cu": {"height_A": -2.59, "neighbours_A": {"Si": [2.34, 2.5, 2.55, 2.67, 2.71, 2.71], "Ni": [2.42, 2.43, 2.53, 2.55]}, "next_atom_beyond_those_A": 3.74, "Voronoi_volume_A3": 13.7, "from_the_nearest_Si_site_A": 0.1, "Bader_charge_e": 0.04}, "emptiest_Si_site_before_it_was_emptied": {"height_A": -4.01, "neighbours_A": {"Ni": [2.32, 2.37, 2.41, 2.42], "Si": [2.59, 2.66, 2.69, 2.78, 2.84]}, "next_atom_beyond_those_A": 3.66, "Voronoi_volume_A3": 15.6}, "nearest_atom_to_that_site_now_A": 2.36, "Cu_to_that_A": 4.46, "over_the_lowest_form_eV": {"r²SCAN": 0.89}}, {"form": "E", "Cu": {"height_A": -2.91, "neighbours_A": {"Si": [2.14, 2.39, 2.41, 2.46], "Ni": [2.26, 2.54, 2.57, 2.59]}, "next_atom_beyond_those_A": 3.14, "Voronoi_volume_A3": 13.8, "from_the_nearest_Si_site_A": 1.94, "Bader_charge_e": -0.19}, "emptiest_Si_site_before_it_was_emptied": {"height_A": -2.66, "neighbours_A": {"Ni": [2.26, 2.32, 2.32, 2.42], "Si": [2.48, 2.59, 2.67, 2.74, 2.74, 2.74]}, "next_atom_beyond_those_A": 3.74, "Voronoi_volume_A3": 13.6}, "nearest_atom_to_that_site_now_A": 2.29, "Cu_to_that_A": 3.67, "host_atoms_well_off_their_sites": 1, "over_the_lowest_form_eV": {"r²SCAN": 1.25}}], "main_hops": [{"hop": 1, "between_forms": ["one that isn't listed", "one that isn't listed"], "atoms_that_move_A": [["Si", 2.58], ["Si", 2.56]], "Si_at_the_top": {"height_A": -4.55, "neighbours_A": {"Ni": [2.2, 2.21]}, "next_atom_beyond_those_A": 2.58, "Voronoi_volume_A3": 16.5, "Bader_charge_e": 0.52}, "top_over_the_lowest_form_eV": {"r²SCAN": 1.71}}, {"hop": 2, "between_forms": ["one that isn't listed", "one that isn't listed"], "atoms_that_move_A": [["Cu", 2.55], ["Si", 1.38]], "Cu_at_the_top": {"height_A": -2.88, "neighbours_A": {"Si": [2.16, 2.22, 2.36], "Ni": [2.33, 2.44, 2.52]}, "next_atom_beyond_those_A": 3.13, "Voronoi_volume_A3": 14.7, "Bader_charge_e": -0.18}, "top_over_the_lowest_form_eV": {"r²SCAN": 1.77}}, {"hop": 3, "between_forms": ["E", "B"], "atoms_that_move_A": [["Cu", 3.84]], "Cu_at_the_top": {"height_A": -3.06, "neighbours_A": {"Si": [2.21, 2.26, 2.33, 2.74], "Ni": [2.41, 2.52, 2.55]}, "next_atom_beyond_those_A": 2.8, "Voronoi_volume_A3": 14.0, "Bader_charge_e": -0.04}, "top_over_its_two_ends_eV": {"r²SCAN": [0.52, 1.37]}, "top_over_the_lowest_form_eV": {"r²SCAN": 1.77}}, {"hop": 4, "between_forms": ["C", "D"], "atoms_that_move_A": [["Si", 2.44]], "Si_at_the_top": {"height_A": -3.19, "neighbours_A": {"Ni": [2.19, 2.21]}, "next_atom_beyond_those_A": 2.6, "Voronoi_volume_A3": 17.3, "Bader_charge_e": 0.46}, "top_over_its_two_ends_eV": {"r²SCAN": [0.94, 0.88]}, "top_over_the_lowest_form_eV": {"r²SCAN": 1.77}}], "lowest_route_along_[-101]": {"hops_in_a_repeat": 23, "repeat_A": {"[-101]": 1.9, "[1-21]": 9.9}, "highest_hop": 4, "migration_barrier_eV": {"r²SCAN": 1.77, "PBEsol": 1.69, "RPBE": 1.41}}, "lowest_route_along_[1-21]": {"hops_in_a_repeat": 23, "repeat_A": {"[-101]": 1.9, "[1-21]": 9.9}, "highest_hop": 4, "migration_barrier_eV": {"r²SCAN": 1.77, "PBEsol": 1.69, "RPBE": 1.41}}}], "result": {"in the perfect crystal": {"migration_barrier_eV": {"r²SCAN": 1.65, "PBEsol": 1.57, "RPBE": 1.33}}, "along [-101]": {"migration_barrier_eV": {"r²SCAN": 1.77, "PBEsol": 1.69, "RPBE": 1.41}}, "along [1-21]": {"migration_barrier_eV": {"r²SCAN": 1.77, "PBEsol": 1.69, "RPBE": 1.41}}, "segregation_energy_eV_negative_if_bound": {"r²SCAN": 0.53, "PBEsol": 0.3, "RPBE": 0.16}, "easiest_top_over_the_lowest_state_in_the_perfect_crystal_eV": {"r²SCAN": 2.3, "PBEsol": 1.99, "RPBE": 1.56}, "easiest_direction_less_the_perfect_crystal_eV": {"r²SCAN": 0.12, "PBEsol": 0.12, "RPBE": 0.08}, "agreement": "The methods agree on the sign. In r²SCAN, PBEsol and RPBE the migration barrier is higher along the interface. They span 0.04 eV, or 33% of the largest.", "with_the_segregation_energy_counted": {"about": "That difference plus the segregation energy is the change in the activation energy of the flux that this defect carries, while it's dilute and in equilibrium with the perfect crystal. A strongly bound one soon fills its sites, and then gains less. Another defect may carry more.", "easiest_direction_less_the_perfect_crystal_eV": {"r²SCAN": 0.65, "PBEsol": 0.42, "RPBE": 0.23}, "agreement": "The methods agree on the sign. In r²SCAN, PBEsol and RPBE that flux has a higher activation energy along the interface. They span 0.42 eV, or 65% of the largest."}, "log10_rates": {"about": "The common logarithm of (kT/h) exp(−E/kT), per second, with that migration barrier as E. The prefactor is assumed, and entropies and correlation are left out, so it may be off by a few powers of ten. It's for a defect that is already there.", "at_100_C": {"easiest direction": {"r²SCAN": -11.0, "PBEsol": -9.9, "RPBE": -6.2, "spread": 4.8}, "perfect crystal": {"r²SCAN": -9.4, "PBEsol": -8.3, "RPBE": -5.1, "spread": 4.3}}, "at_400_C": {"easiest direction": {"r²SCAN": -0.1, "PBEsol": 0.5, "RPBE": 2.6, "spread": 2.7}, "perfect crystal": {"r²SCAN": 0.8, "PBEsol": 1.4, "RPBE": 3.2, "spread": 2.4}}}}, "structures": {"of": "Cu in place of Si, with one Si vacancy, at the interface, relaxed in r²SCAN", "cell_A": [[9.52, 3.2978, 0.0], [-7.616, 6.5957, 0.0], [0.0, 0.0, 25.4852]], "interface_at_z_A": 12.74, "symbols": "Ni Ni Ni Ni Ni Ni Ni N N N N N N N N N N N N Ti Ti Ti Ti Ti Ti Ti Ti Ti Ti Ti Ti Si Si Si Si Si Si Si Si Si Si Si Si Si Si Ni Ni Ni Ni Ni Ni Ni Ni Ni Ni Ni Ni Ni Ni Ni Ni Ni Ni Ni Ni Ni Ni Ni Ni Ni Ni Ni Ni Ti Ti Ti Ti Ti Ti Ti Ti Ti Ti Ti Ti N N N N N N N N N N N N Ti Ti Ti Ti Ti Ti Ti Ti Ti Ti Ti Ti N N N N N N N N N N N N Ti Ti Ti Ti Ti Ti Ti Ti Ti Ti Ti Ti Si Si Si Si Si Si Si Si Si Si Si Si Si Si Si Si Si Si Si Si Si Si Si Si Si Si Si Si Si Si Si Si Si Si Si Si Si Si Si Si Si Si Si Si Si Si Si Si Si Si Si Si Si Si Cu", "lowest_form_A": [[-0.62, 7.78, 24.16], [5.04, 4.51, 23.9], [3.16, 7.72, 24.16], [-0.69, 1.12, 23.9], [-2.49, 4.45, 23.9], [3.16, 1.16, 23.7], [1.22, 4.47, 24.16], [-0.64, 4.45, 20.0], [3.16, 1.16, 19.83], [2.24, 3.92, 19.96], [1.26, 6.66, 20.04], [-1.6, 7.17, 19.96], [5.09, 3.35, 19.92], [4.12, 6.12, 20.0], [7.91, 2.81, 20.0], [-2.55, 2.26, 19.97], [-3.52, 4.99, 19.92], [-6.39, 5.58, 19.96], [0.3, 1.74, 19.92], [-0.97, 2.77, 21.22], [-4.78, 6.15, 20.97], [1.93, 2.24, 20.97], [0.98, 4.98, 21.21], [-1.94, 5.49, 21.11], [4.71, 1.68, 20.97], [3.86, 4.47, 21.11], [-0.06, 7.73, 21.21], [6.62, 3.93, 21.22], [-3.79, 3.37, 21.22], [2.85, 7.26, 21.21], [-0.06, 0.11, 21.11], [1.29, 8.69, 23.22], [-2.55, 2.26, 23.27], [-4.46, 5.4, 23.24], [1.12, 2.34, 23.24], [-0.52, 5.67, 23.22], [5.2, 2.33, 23.24], [3.0, 5.61, 23.22], [6.96, 3.38, 24.75], [5.09, 6.66, 24.75], [-6.36, 6.67, 24.65], [-0.66, 3.34, 24.75], [-2.57, 6.65, 24.65], [3.17, 3.35, 24.65], [1.26, 6.66, 24.87], [1.21, 6.73, 1.74], [6.92, 3.45, 1.63], [5.06, 6.72, 1.62], [-6.4, 6.75, 1.57], [-0.72, 3.4, 1.62], [-2.64, 6.71, 1.58], [3.15, 3.4, 1.58], [3.1, 5.68, 4.72], [1.18, 9.01, 4.77], [-2.64, 2.38, 4.81], [-4.57, 5.68, 4.73], [1.18, 2.4, 4.7], [-0.77, 5.68, 4.7], [4.99, 2.37, 4.76], [4.88, 4.64, 7.88], [3.02, 7.93, 7.91], [-0.71, 1.38, 7.86], [-2.7, 4.67, 7.83], [3.03, 1.35, 7.83], [1.13, 4.67, 7.75], [-0.74, 7.92, 7.86], [6.79, 3.64, 10.68], [4.75, 6.77, 11.1], [-6.63, 6.91, 11.14], [-1.06, 3.64, 11.04], [-2.56, 7.0, 11.29], [2.96, 3.47, 11.2], [1.13, 7.04, 11.11], [-4.72, 6.07, 13.64], [-0.94, 2.81, 13.75], [-1.88, 5.54, 13.82], [4.73, 1.65, 13.85], [1.92, 2.22, 13.82], [0.97, 4.97, 13.59], [0.0, 7.67, 13.72], [3.8, 4.43, 13.75], [2.84, 7.16, 13.7], [0.03, 0.06, 13.84], [6.67, 3.85, 13.69], [-3.82, 3.35, 13.8], [-3.19, 6.6, 14.96], [0.64, 3.36, 14.95], [-0.28, 6.06, 14.96], [6.36, 2.22, 14.92], [3.5, 2.8, 14.96], [2.54, 5.55, 14.93], [1.57, 8.28, 14.92], [5.4, 4.97, 14.91], [-5.1, 4.44, 14.91], [1.62, 0.58, 14.94], [-1.27, 1.14, 14.91], [-2.22, 3.88, 14.95], [-3.5, 4.99, 16.16], [0.3, 1.69, 16.18], [-0.62, 4.44, 16.17], [-1.58, 7.19, 16.18], [3.16, 1.13, 16.16], [2.22, 3.91, 16.16], [1.27, 6.64, 16.16], [5.09, 3.35, 16.16], [4.13, 6.09, 16.16], [-6.35, 5.52, 16.15], [7.92, 2.78, 16.16], [-2.54, 2.23, 16.16], [-1.9, 5.53, 17.44], [1.89, 2.26, 17.42], [0.96, 5.0, 17.45], [-0.0, 7.73, 17.45], [4.77, 1.7, 17.43], [3.81, 4.47, 17.43], [2.84, 7.19, 17.44], [6.66, 3.9, 17.45], [-3.81, 3.34, 17.45], [-4.77, 6.08, 17.43], [-0.02, 0.04, 17.44], [-0.96, 2.8, 17.45], [-2.23, 3.9, 18.74], [1.56, 0.6, 18.67], [0.61, 3.38, 18.73], [-0.32, 6.1, 18.76], [-3.17, 6.64, 18.67], [3.48, 2.82, 18.67], [2.52, 5.56, 18.76], [6.37, 2.25, 18.73], [5.38, 5.0, 18.74], [-5.1, 4.43, 18.72], [1.57, 8.29, 18.76], [-1.28, 1.15, 18.74], [3.12, 7.81, 0.92], [-0.69, 1.2, 0.77], [-2.58, 4.52, 0.77], [3.12, 1.21, 0.67], [1.21, 4.53, 0.93], [-0.68, 7.81, 0.92], [5.03, 4.52, 0.78], [1.21, 8.96, 2.42], [-2.6, 2.33, 2.45], [-4.53, 5.63, 2.39], [1.22, 2.34, 2.37], [-0.73, 5.62, 2.39], [5.02, 2.32, 2.4], [3.14, 5.62, 2.4], [5.01, 6.78, 3.97], [-6.44, 6.8, 3.94], [-0.75, 3.46, 3.97], [-2.66, 6.77, 3.94], [3.11, 3.47, 3.95], [1.17, 6.79, 4.03], [6.88, 3.49, 3.99], [3.07, 7.88, 5.58], [-0.71, 1.32, 5.56], [-2.67, 4.61, 5.56], [3.06, 1.3, 5.55], [1.16, 4.61, 5.5], [-0.73, 7.87, 5.55], [4.96, 4.58, 5.58], [-2.68, 2.47, 7.16], [-4.59, 5.75, 7.14], [1.16, 2.46, 7.08], [-0.8, 5.74, 7.11], [4.92, 2.4, 7.16], [3.04, 5.75, 7.11], [1.18, 9.04, 7.14], [4.96, 6.92, 8.78], [-6.41, 6.88, 8.8], [-0.79, 3.66, 8.74], [-2.76, 6.82, 8.87], [2.91, 3.49, 8.81], [1.15, 6.8, 8.77], [6.85, 3.56, 8.48], [-0.81, 1.46, 10.16], [3.01, 1.21, 11.65], [-0.79, 7.98, 10.18], [4.77, 4.66, 10.18], [3.06, 8.07, 10.31], [-2.77, 2.32, 11.7], [-3.07, 4.8, 11.63], [0.82, 2.62, 11.62], [-0.66, 5.82, 11.61], [5.06, 2.74, 11.7], [2.85, 5.67, 11.62], [0.91, 9.2, 11.71], [1.03, 4.69, 10.21]], "top_of_the_easiest_route_A": [[-0.62, 7.78, 24.16], [5.04, 4.51, 23.9], [3.16, 7.72, 24.16], [-0.69, 1.12, 23.9], [-2.49, 4.45, 23.9], [3.16, 1.16, 23.7], [1.22, 4.47, 24.16], [-0.64, 4.45, 20.0], [3.16, 1.16, 19.83], [2.24, 3.92, 19.96], [1.26, 6.66, 20.04], [-1.6, 7.17, 19.96], [5.09, 3.35, 19.92], [4.12, 6.12, 20.0], [7.91, 2.81, 20.0], [-2.55, 2.26, 19.97], [-3.52, 4.99, 19.92], [-6.39, 5.58, 19.96], [0.3, 1.74, 19.92], [-0.97, 2.77, 21.22], [-4.78, 6.15, 20.97], [1.93, 2.24, 20.97], [0.98, 4.98, 21.21], [-1.94, 5.49, 21.11], [4.71, 1.68, 20.97], [3.86, 4.47, 21.11], [-0.06, 7.73, 21.21], [6.62, 3.93, 21.22], [-3.79, 3.37, 21.22], [2.85, 7.26, 21.21], [-0.06, 0.11, 21.11], [1.29, 8.69, 23.22], [-2.55, 2.26, 23.27], [-4.46, 5.4, 23.24], [1.12, 2.34, 23.24], [-0.52, 5.67, 23.22], [5.2, 2.33, 23.24], [3.0, 5.61, 23.22], [6.96, 3.38, 24.75], [5.09, 6.66, 24.75], [-6.36, 6.67, 24.65], [-0.66, 3.34, 24.75], [-2.57, 6.65, 24.65], [3.17, 3.35, 24.65], [1.26, 6.66, 24.87], [1.24, 6.68, 1.71], [6.94, 3.42, 1.62], [5.08, 6.68, 1.59], [-6.37, 6.72, 1.57], [-0.68, 3.36, 1.6], [-2.61, 6.67, 1.55], [3.19, 3.36, 1.55], [3.15, 5.6, 4.66], [1.23, 8.91, 4.7], [-2.59, 2.33, 4.74], [-4.5, 5.61, 4.72], [1.26, 2.34, 4.66], [-0.71, 5.61, 4.68], [5.05, 2.28, 4.72], [5.03, 4.54, 7.77], [3.11, 7.8, 7.81], [-0.64, 1.24, 7.65], [-2.58, 4.6, 7.83], [3.08, 1.18, 7.82], [1.16, 4.62, 7.74], [-0.64, 7.82, 7.85], [6.65, 3.66, 10.64], [5.23, 6.47, 10.7], [-6.39, 6.27, 11.32], [-0.45, 3.57, 10.85], [-2.5, 6.78, 11.11], [2.78, 3.4, 11.51], [1.35, 7.07, 11.2], [-4.81, 6.12, 13.9], [-0.92, 2.82, 13.77], [-1.93, 5.55, 13.77], [4.72, 1.65, 13.87], [1.92, 2.25, 13.9], [0.97, 5.02, 13.61], [-0.0, 7.7, 13.72], [3.79, 4.42, 13.83], [2.82, 7.23, 13.74], [0.02, 0.07, 13.85], [6.68, 3.84, 13.66], [-3.84, 3.35, 13.7], [-3.19, 6.61, 15.0], [0.64, 3.38, 14.95], [-0.32, 6.07, 14.94], [6.36, 2.24, 14.93], [3.51, 2.8, 15.02], [2.53, 5.56, 14.93], [1.55, 8.29, 14.94], [5.4, 4.99, 14.88], [-5.11, 4.42, 14.96], [1.57, 0.62, 15.04], [-1.28, 1.16, 14.93], [-2.25, 3.89, 14.91], [-3.5, 4.97, 16.18], [0.29, 1.71, 16.21], [-0.64, 4.45, 16.15], [-1.59, 7.19, 16.18], [3.17, 1.15, 16.22], [2.2, 3.92, 16.19], [1.26, 6.64, 16.17], [5.09, 3.36, 16.17], [4.12, 6.1, 16.16], [-6.38, 5.54, 16.2], [7.91, 2.79, 16.17], [-2.56, 2.25, 16.14], [-1.9, 5.53, 17.45], [1.88, 2.27, 17.45], [0.94, 5.01, 17.46], [-0.01, 7.74, 17.46], [4.78, 1.71, 17.44], [3.8, 4.47, 17.45], [2.83, 7.19, 17.46], [6.66, 3.91, 17.45], [-3.82, 3.34, 17.45], [-4.78, 6.08, 17.45], [-0.04, 0.05, 17.46], [-0.98, 2.81, 17.45], [-2.23, 3.9, 18.74], [1.56, 0.6, 18.69], [0.61, 3.38, 18.73], [-0.32, 6.1, 18.76], [-3.17, 6.64, 18.68], [3.48, 2.82, 18.68], [2.52, 5.56, 18.76], [6.36, 2.26, 18.73], [5.38, 5.01, 18.74], [-5.11, 4.43, 18.73], [1.57, 8.29, 18.77], [-1.29, 1.16, 18.74], [3.14, 7.78, 0.91], [-0.66, 1.17, 0.77], [-2.55, 4.48, 0.76], [3.15, 1.18, 0.65], [1.24, 4.49, 0.91], [-0.66, 7.78, 0.91], [5.05, 4.49, 0.76], [1.24, 8.9, 2.38], [-2.57, 2.3, 2.41], [-4.48, 5.59, 2.38], [1.26, 2.31, 2.35], [-0.7, 5.58, 2.37], [5.05, 2.27, 2.38], [3.17, 5.57, 2.36], [5.05, 6.71, 3.93], [-6.38, 6.73, 3.92], [-0.68, 3.4, 3.94], [-2.61, 6.7, 3.91], [3.17, 3.39, 3.91], [1.22, 6.7, 3.99], [6.94, 3.42, 3.96], [3.12, 7.78, 5.51], [-0.63, 1.23, 5.43], [-2.59, 4.54, 5.52], [3.13, 1.23, 5.55], [1.23, 4.53, 5.48], [-0.67, 7.81, 5.54], [5.02, 4.49, 5.5], [-2.58, 2.35, 7.06], [-4.52, 5.65, 7.09], [1.28, 2.37, 7.07], [-0.72, 5.67, 7.05], [4.98, 2.33, 7.14], [3.11, 5.58, 7.05], [1.26, 8.91, 7.07], [5.06, 6.72, 8.48], [-6.38, 6.74, 8.79], [-0.66, 3.41, 8.56], [-2.65, 6.82, 8.74], [1.81, 3.55, 9.55], [1.24, 6.7, 8.78], [7.0, 3.48, 8.46], [-2.42, 4.57, 10.15], [3.08, 1.09, 11.8], [-0.66, 7.91, 10.19], [4.44, 4.31, 10.0], [3.28, 7.69, 10.09], [-2.33, 2.34, 11.66], [-4.24, 5.2, 11.69], [0.7, 1.91, 11.79], [-0.5, 5.74, 11.59], [5.04, 2.65, 11.68], [3.22, 5.69, 11.69], [0.79, 9.31, 11.71], [-0.61, 1.14, 10.04]]}, "run_times": ["search for forms and paths on the learned potential PET-MAD (188 atoms): 9,874 s on 16 vCPUs (Intel Xeon).", "r²SCAN relaxations of forms, paths and saddles in the DFT code, 19 runs (188 atoms): 23 to 154 s each on one H100.", "force constants on the learned potential PET-MAD, from which DFT's optimiser starts, 14 runs (188 atoms): 66 to 371 s each on 8 vCPUs (AMD EPYC, Intel Xeon).", "search for forms and paths on the learned potential PET-MAD, 20 runs (95 to 188 atoms): 2 to 1,144 s each on 8 vCPUs (AMD EPYC, Intel Xeon).", "r²SCAN single point, with a search for lower electronic states, in the DFT code, 11 runs (188 to 324 atoms): 52 to 75 s each on one H100.", "PBEsol stresses of the perfect crystal, for its lattice, in the DFT code (3 atoms): 6 s on 16 vCPUs (AMD EPYC).", "PBEsol single point, with a search for lower electronic states, in the DFT code, 3 runs (188 atoms): 28 to 31 s each on one H100.", "RPBE stresses of the perfect crystal, for its lattice, in the DFT code (3 atoms): 6 s on 16 vCPUs (AMD EPYC).", "RPBE single point, with a search for lower electronic states, in the DFT code, 3 runs (188 atoms): 31 to 43 s each on one H100.", "r²SCAN single point, with a search for lower electronic states, in the DFT code (189 atoms): 58 s on one H200.", "PBEsol single point, with a search for lower electronic states, in the DFT code (189 atoms): 30 s on one H200.", "RPBE single point, with a search for lower electronic states, in the DFT code (189 atoms): 34 s on one H200.", "r²SCAN relaxations of forms, paths and saddles in the DFT code, 9 runs (95 atoms): 74 to 694 s each on 8 vCPUs (AMD EPYC 9755).", "r²SCAN single point, with a search for lower electronic states, in the DFT code, 9 runs (95 to 96 atoms): 488 to 746 s each on 8 vCPUs (AMD EPYC, AMD EPYC 9755).", "PBEsol single point, with a search for lower electronic states, in the DFT code, 4 runs (95 to 96 atoms): 255 to 398 s each on 8 vCPUs (AMD EPYC, AMD EPYC 9755).", "RPBE single point, with a search for lower electronic states, in the DFT code, 4 runs (95 to 96 atoms): 290 to 525 s each on 8 vCPUs (AMD EPYC, AMD EPYC 9755).", "r²SCAN relaxation (95 atoms): 60 s on 8 vCPUs (AMD EPYC 9755).", "r²SCAN relaxation (323 atoms): 14 s on one H100."]}